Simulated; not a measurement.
{"formula": "Ca2MnWO6", "space_group": "R3", "property": "band gap and magnetic moments under pressure", "method": {"name": "r²SCAN+U (U = 1.7 eV on Mn and 3 eV on W), from cells of slightly less and more volume with the shape and atoms relaxed, at 0 K", "program": "dft", "known_error": "In our tests of r²SCAN on nine mostly stiff crystals without moments, the gap's dE/d ln V was on average 1.0 eV from the measured one and its dE/dP 7 meV per GPa, though a soft crystal's error per GPa can be many times that, and those tests say nothing of a magnet's slopes."}, "notes": ["The slopes leave out spin–orbit coupling, which can change them.", "The remaining notes are on the crystal's structure and ground state.", "In our tests on oxides of divalent Mn or Ni, the gap in r²SCAN with a U was mostly too narrow, by up to 1.8 eV.", "With spin–orbit coupling a gap in r²SCAN+U is usually too narrow, so it needn't be nearer the real one than the gap without.", "r²SCAN+U can choose the wrong magnetic order, or give one to a crystal that really has none."], "caution": "The crystal's structure or ground state is in some doubt; see the notes after the results.", "structure": {"cell": {"a": 5.558, "c": 13.85}, "sites": [["Ca", "3a", 0, 0, 0], ["Ca", "3a", 0, 0, 0.4999], ["Mn", "3a", 0, 0, 0.2327], ["W", "3a", 0, 0, 0.7256], ["O", "9b", 0.0129, 0.418, 0.4625], ["O", "9b", 0.0888, 0.7211, 0.3035]], "relaxed_in": "r²SCAN+U (U = 1.7 eV on Mn and 3 eV on W)", "starting_structure": "a calculated one from the Materials Project"}, "values": {"gap_slope_with_pressure_meV_per_GPa": -61.6, "gap_slope_with_log_volume_eV": 7.22, "least_direct_gap_slope_with_log_volume_eV": 6.92, "log_moment_slope_with_log_volume": 0.11, "hydrostatic_bulk_modulus_GPa": 117}, "ground_state": {"method": "r²SCAN+U", "program": "dft", "energy_above_hull_meV_per_atom": 25, "band_gap_eV": 2.46, "band_gap_with_spin_orbit_eV": 2.34, "magnetic_order": "antiferromagnetic"}, "notes_on_the_results": {"notes": ["With 2% less and more volume (steps of 0.02 in ln V), and the shape and atoms relaxed, in the same magnetic order, the pressure changes by +2.47 and −2.22 GPa, which is a bulk modulus of 117 GPa. Each 1% of volume changes a by 0.20% and c by 0.61%.", "The r²SCAN+U gap changes by −146 meV when squeezed and by +143 meV when stretched, so dE/d ln V is 7.22 eV and dE/dP is −61.6 meV per GPa.", "The least direct gap changes by −138 meV when squeezed and by +138 meV when stretched, so its dE/d ln V is 6.92 eV and its dE/dP is −59.1 meV per GPa.", "The integral of the spin density's size, which is 0.49 μB per atom, changes by −0.23% when squeezed and by +0.22% when stretched, so d ln m/d ln V is 0.11.", "The remaining notes are on the crystal's structure and ground state.", "The crystal lies 25 meV per atom above another structure of this formula, one from the Materials Project in space group P2_1/c."]}, "run_times": {"this_property": ["r²SCAN+U relaxation in a fixed cell, 9 runs (20 atoms, 168 k-points, spin-polarised): from 87 s (4 steps) to 2.5 min (5 steps) on 16 vCPUs (AMD EPYC), summing to 17 min.", "r²SCAN+U single point with band energies, 3 runs (20 atoms, 168 k-points, spin-polarised): from 41 s (bands at 95 k-points) to 57 s (bands at 53 k-points) on 16 vCPUs (AMD EPYC), summing to 2.5 min.", "Together these used 5.3 vCPU-hours."]}}